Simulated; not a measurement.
{"formula": "AlNbO4", "space_group": "Pbcn", "property": "spin–orbit splittings at the band edges", "method": {"name": "r²SCAN with spin–orbit coupling", "program": "dft", "known_error": "In our tests on 11 semiconductors with no atom heavier than tellurium, r²SCAN's split-off energies were typically 5% under the measured ones (in Carrier and Wei, arXiv:cond-mat/0403409), while its gaps are usually too narrow, and its spin splittings have had only one test against measurement (Sakano et al., arXiv:1205.3005)."}, "notes": ["The bands, and so the gap, were made self-consistent with spin–orbit coupling, with no atom moved.", "The crystal has an inversion, which with time reversal keeps every level twofold, so no band's spins are split.", "Coordinates of k are in the reciprocal axes of the conventional cell.", "The remaining notes are on the crystal's structure and ground state.", "In a wide-gap oxide of Ti, V, Nb, Ta, Mo or W, the gap in r²SCAN is typically 0 to 15% below the measured edge of absorption, by our tests."], "values": {"r²SCAN_gap_without_the_coupling_eV": 3.2, "r²SCAN_gap_with_the_coupling_eV": 3.2, "valence_top_at": "near k = (0.4, 0, 0)", "conduction_bottom_at": "Γ", "valence_spin_splitting_meV": 0, "valence_spin_splitting_coefficient_α_eV_Å": 0, "conduction_spin_splitting_meV": 0, "conduction_spin_splitting_coefficient_α_eV_Å": 0}, "structure": {"cell": {"a": 4.478, "b": 11.299, "c": 4.759}, "sites": [["Al", "4c", 0, 0.0662, 0.25], ["Nb", "4c", 0, 0.3331, 0.25], ["O", "8d", 0.2266, 0.1869, 0.0806], ["O", "8d", 0.2324, 0.0572, 0.5773]], "relaxed_in": "r²SCAN", "starting_structure": "a guess, made by putting other elements into another crystal's structure, and relaxing or resizing it with learned potentials"}, "ground_state": {"method": "r²SCAN", "program": "dft", "energy_above_hull_meV_per_atom": 17, "magnetic_order": "none"}, "notes_on_the_results": {"notes": ["Without the coupling, neither edge is a threefold level that lies clear of the other bands, so no split-off energy is given.", "The remaining notes are on the crystal's structure and ground state.", "The crystal lies 17 meV per atom above another structure of this formula, one from the Materials Project in space group C2/m."]}, "run_times": {"this_property": ["r²SCAN+SOC single point with band energies (24 atoms, 40 k-points, with a search for the band edges over many further k-points): 13 s on 16 vCPUs (AMD EPYC)."]}}